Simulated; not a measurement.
{"formula": "Zr2AuIn", "space_group": "P4/mmm", "property": "relaxed structure and formation energy", "method": {"name": "r²SCAN", "program": "our DFT code", "known_error": "On alloys and other crystals with few anions or none in our tests, it missed measured formation enthalpies by 0.05 eV per atom and volumes by 1.5% on average. Its competing phases and elements may have used any of our builds. Put on one zero, their energies agreed within 0.13 meV per atom in nine of ten, but about one magnetic run in fifty ended in another state."}, "notes": ["A learned potential took the relaxation's first steps, and DFT finished it. No distortion of lower symmetry was looked for, except any that an order of spins or orbitals brings, so the crystal may be unstable against one.", "The values with spin–orbit coupling rest on a further run, with no atom moved. All the others leave it out. In our tests on six compounds, our DFT code and VASP differed by 0.01 eV per atom on average in the coupling's effect on the formation energy.", "The hull is built from a list of measured and predicted phases of these elements, in the same method. Most of those were relaxed by a learned potential and then loosely by DFT, which in a few left the potential's cell as it was.", "In our tests the cohesive energies of 22 transition metals missed by 0.4 eV per atom on average, and a compound carries its elements' errors in proportion.", "The states at the Fermi level are averaged over about 0.1 eV.", "The formation energy is relative to ω-Zr (lower in r²SCAN than its usual form), fcc Au and tetragonal In.", "Our list of phases has no other structure of this formula, so none was compared."], "structure": {"cell": {"a": 3.138, "c": 8.406}, "sites": [["Zr", "2g", 0, 0, 0.2357], ["Au", "1c", 0.5, 0.5, 0], ["In", "1d", 0.5, 0.5, 0.5]], "relaxed_in": "r²SCAN", "before_relaxation": {"source": "a calculated one from the Alexandria database", "space_group": "P4/mmm", "cell": {"a": 3.151, "c": 8.437}, "sites": [["Zr", "2g", 0, 0, 0.2378], ["Au", "1c", 0.5, 0.5, 0], ["In", "1d", 0.5, 0.5, 0.5]]}}, "values": {"formation_energy_eV_per_atom": -0.494, "energy_above_hull_meV_per_atom": 23, "cohesive_energy_eV_per_atom": 4.79, "band_gap_eV": 0.0, "states_at_fermi_level_per_eV_per_atom": 0.73, "unenhanced_sommerfeld_coefficient_mJ_per_K2_per_mol_of_atoms": 1.72, "density_g_per_cm3": 9.91, "volume_Å3_per_atom": 20.7, "magnetic_order": "none", "formation_energy_with_spin_orbit_eV_per_atom": -0.514, "band_gap_with_spin_orbit_eV": 0.0, "states_at_fermi_level_with_spin_orbit_per_eV_per_atom": 0.77, "dimensions_of_bonding": 3, "is_polar": false, "nearest_neighbours_Å": {"Zr–Au": 2.97, "In–In": 3.14}, "neighbours": {"Zr": "4 Au at 2.97 Å, 4 Zr at 3.14 Å and 4 In at 3.14 Å [cuboctahedron]", "Au": "8 Zr at 2.97 Å and 4 Au at 3.14 Å [cuboctahedron]", "In": "4 In at 3.14 Å and 8 Zr at 3.14 Å [cuboctahedron]"}, "lowest_mixture_of_other_formulas": [{"formula": "Zr2Au2In", "space_group": "P4_2/mnm", "share_of_atoms": 0.5, "formation_energy_eV_per_atom": -0.615, "structure_is_from": "the Materials Project"}, {"formula": "Zr5In3", "space_group": "I4/mcm", "share_of_atoms": 0.4, "formation_energy_eV_per_atom": -0.375, "structure_is_by_analogy": true}, {"formula": "ZrAu", "space_group": "P4/nmm", "share_of_atoms": 0.1, "formation_energy_eV_per_atom": -0.599, "structure_is_by_analogy": true}], "energy_above_that_mixture_meV_per_atom": 23}, "notes_on_the_results": {"notes": ["The relaxed crystal is itself among the listed phases, one from Alexandria.", "No lower state came from starting with parallel or opposed spins."]}, "run_times": {"relaxation_and_ground_state": ["The learned potential PET-MAD, first guess at the structure, which DFT may not use (4 atoms): 9 s on 4 vCPUs (AMD EPYC).", "Our DFT code, r²SCAN single point, 11 runs: from 3 s (4 atoms, 384 k-points, light settings) to 31 s (4 atoms, 384 k-points, spin-polarised, light settings) on 4 vCPUs, summing to 1.9 min.", "Our DFT code, r²SCAN relaxation (4 atoms, 432 k-points, 5 steps): 13 s on 4 vCPUs (Intel Xeon Platinum 8488C).", "Our DFT code, r²SCAN relaxation (4 atoms, 2,560 k-points, 5 steps): 11 s on 16 vCPUs (Intel Xeon 6975P-C).", "Our DFT code, r²SCAN single point with band energies (4 atoms, 588 k-points, bands at 247 k-points): 8 s on 4 vCPUs (AMD EPYC).", "Our DFT code, r²SCAN single point with density of states (4 atoms, 2,000 k-points): 21 s on 4 vCPUs (Intel Xeon Platinum 8124M).", "Our DFT code, r²SCAN+SOC single point with density of states (4 atoms, 2,000 k-points): 1.7 min on 4 vCPUs (Intel Xeon Platinum 8259CL).", "Together these used 21 vCPU-minutes."]}}